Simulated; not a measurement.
{"material": "amorphous Ti₄₄Sc₃₁Ta₂₅ oxide", "family": "amorphous high-κ oxides", "design": {"base": "Ti", "second": "Sc", "second_percent": 31, "third": "Ta", "third_percent": 25, "fourth": null, "fourth_percent": 0, "nitrogen": 0}, "nominal_atomic_percent": {"O": 66.33, "Sc": 10.44, "Ta": 8.42, "Ti": 14.81}, "method": "One cell of this glass, which learned potentials quenched from the melt and DFT then relaxed. One cell's values scatter about the glass's. Springs kept the hot anions from pairing. So fast a quench leaves more disorder than a real glass has, and the composition may really crystallise or unmix. VASP then calculated the cells in r²SCAN+rVV10 at one k-point, without spin. A cell counts as relaxed if no force is over 0.15 eV/Å. A learned potential proposes how the ions follow a strain or a field, and directions in which it slides are pinned. That can leave one cell's modulus a fifth too high. The moduli are Voigt's averages, an upper bound. Neighbours are counted within 1.32 times the cation's usual distance to its three nearest anions, and their means are over the cations. The mean bond length averages each kind of bond's median. The formation energy is from the elements' crystals and molecules, whose runs had their own cutoff and k-meshes, with no correction. The electrons' responses are plain r²SCAN's. The spectrum is of independent electrons on a finer mesh, with the empty bands raised by HSE06's shift. Tauc's line is fitted where α is 30,000 to 200,000 per cm, and no gap is given where it ends well below the cells' lowest transitions. The index is at 633 nm, from ε∞ in a finite field, with that spectrum's dispersion.", "check_against_measurements": {"summary": "Against measurements on dense films and bulk glasses of oxides and oxynitrides, this method's mean error, and its root-mean-square error in a change, were: density 1% low and 5% (45 cases); Young's modulus 18% low and 21% (29 cases); index 1% high and 3% (34 cases); dielectric constant κ 3% low and 37% (76 cases); Tauc gap 13% low and 23% (31 cases, and 1 with no value). Over amorphous materials of all sorts, they were 1% high and 2% for 50 bond lengths, and 1% high and 13% for 53 coordination numbers. No formation energy or thermal conductivity was compared.", "properties": {"density": {"bar": "met", "least_change_taken_as_resolved": "12%"}, "Young's modulus": {"bar": "missed, with an error in a change of 21% (23% among films), against a bar of 11% and 64% for predicting no change", "least_change_taken_as_resolved": "26%"}, "refractive index": {"bar": "missed, with an error in a change of 4.1% among films, against a bar of 3.5% and 19% for predicting no change", "least_change_taken_as_resolved": "7%"}, "dielectric constant κ": {"bar": "missed, with an error in a change of 37% (45% among films), against a bar of 15% and 90% for predicting no change", "least_change_taken_as_resolved": "57%"}, "Tauc gap": {"bar": "missed, with an error in a change of 23%, against a bar of 9% and 39% for predicting no change", "least_change_taken_as_resolved": "26%"}, "mean bond length": {"bar": "missed, with an error in a change of 2.7% among films, against a bar of 2% and 22% for predicting no change", "least_change_taken_as_resolved": "4%"}, "mean coordination number": {"bar": "missed, with an error in a change of 13% (15% among films), against a bar of 10% and 69% for predicting no change", "least_change_taken_as_resolved": "17%"}}}, "atoms_in_the_cell": {"O": 69, "Sc": 11, "Ta": 9, "Ti": 15}, "density_g_per_cm3": 5.092, "mean_coordination": 5.657, "mean_bond_length_angstrom": 2.007, "formation_energy_ev_per_atom": -3.366, "failures": ["It gave no elastic constants. They came out unstable, which this method's noise can cause."], "structure_from_the_learned_potential": {"cubic_cell_side_angstrom": 10.9, "positions_angstrom": {"O": [[8.734, 5.032, 5.335], [9.222, 10.218, 9.86], [0.876, 8.217, 1.438], [1.26, 6.957, 3.431], [9.453, 9.193, 2.095], [7.501, 7.01, 4.579], [5.473, 1.598, 9.255], [8.289, 7.933, 10.609], [3.403, 8.273, 2.482], [10.813, 10.596, 4.089], [6.333, 4.664, 3.782], [7.935, 4.78, 10.048], [3.183, 5.732, 4.93], [2.066, 2.58, 3.085], [6.625, 10.519, 0.274], [3.13, 0.538, 10.479], [4.388, 2.97, 4.366], [7.034, 8.403, 6.449], [4.481, 10.893, 1.532], [2.389, 1.787, 7.772], [4.338, 8.481, 0.194], [5.015, 6.855, 3.767], [5.295, 0.522, 3.709], [7.268, 2.357, 5.023], [9.866, 1.529, 1.952], [1.948, 5.539, 0.54], [9.082, 2.07, 10.492], [10.062, 6.393, 0.609], [0.242, 4.616, 2.679], [10.412, 2.911, 7.484], [5.36, 6.166, 6.63], [8.041, 9.946, 4.329], [6.238, 6.377, 0.217], [7.34, 10.672, 8.26], [1.152, 2.635, 0.514], [4.149, 8.436, 5.514], [4.063, 6.755, 8.822], [6.09, 8.382, 9.065], [9.026, 0.713, 6.371], [7.895, 6.28, 7.761], [3.699, 3.114, 10.355], [9.711, 2.68, 4.352], [7.86, 2.606, 8.042], [4.187, 10.191, 8.175], [8.024, 6.621, 2.278], [5.637, 4.266, 8.726], [3.075, 0.484, 4.949], [3.947, 5.137, 2.202], [7.486, 1.05, 2.399], [2.346, 9.099, 9.653], [9.42, 8.833, 6.72], [6.211, 0.036, 6.048], [2.178, 10.766, 2.527], [10.488, 6.607, 6.686], [8.347, 4.09, 2.027], [6.572, 2.58, 0.338], [0.003, 8.017, 9.156], [4.961, 1.995, 6.87], [0.26, 0.993, 9.227], [1.004, 4.282, 5.483], [2.549, 4.297, 7.636], [1.694, 9.022, 4.629], [1.057, 10.114, 7.048], [9.856, 7.844, 4.144], [2.039, 7.512, 7.004], [6.461, 8.815, 2.421], [4.164, 2.365, 1.75], [0.595, 10.461, 0.494], [0.956, 1.79, 5.458]], "Sc": [[3.954, 3.035, 8.362], [9.292, 1.129, 8.47], [2.067, 0.063, 8.785], [8.755, 3.109, 6.203], [9.078, 0.827, 3.769], [2.686, 9.681, 0.822], [3.281, 6.028, 7.063], [5.042, 7.228, 1.665], [10.273, 8.75, 0.012], [6.115, 6.258, 8.806], [2.753, 3.709, 1.103]], "Ta": [[8.664, 6.948, 6.277], [3.452, 1.082, 3.094], [3.056, 7.577, 4.181], [0.263, 8.831, 3.265], [0.686, 6.169, 1.641], [0.362, 8.209, 7.405], [0.573, 3.292, 4.032], [7.422, 9.51, 9.874], [10.856, 1.313, 0.242]], "Ti": [[5.728, 7.486, 5.505], [5.64, 1.75, 5.154], [4.474, 4.789, 3.847], [7.937, 10.14, 6.212], [6.172, 10.623, 2.196], [5.524, 0.409, 7.76], [8.052, 6.122, 0.402], [6.966, 3.284, 9.478], [8.172, 2.435, 1.269], [4.054, 8.506, 9.305], [4.556, 1.561, 0.061], [7.952, 5.18, 3.593], [1.223, 3.006, 6.972], [1.416, 10.87, 5.368], [8.194, 8.351, 3.165]]}}, "structure_relaxed_by_dft": {"cubic_cell_side_angstrom": 10.876, "positions_angstrom": {"O": [[8.712, 5.039, 5.316], [9.194, 10.213, 9.878], [0.897, 8.203, 1.414], [1.26, 6.96, 3.414], [9.444, 9.17, 2.089], [7.489, 7.002, 4.559], [5.475, 1.591, 9.245], [8.262, 7.908, 10.598], [3.402, 8.247, 2.486], [10.772, 10.573, 4.097], [6.336, 4.649, 3.731], [7.902, 4.743, 10.02], [3.17, 5.728, 4.923], [2.06, 2.553, 3.081], [6.586, 10.507, 0.28], [3.132, 0.524, 10.464], [4.38, 2.982, 4.367], [7.049, 8.376, 6.44], [4.448, 10.851, 1.555], [2.37, 1.779, 7.76], [4.342, 8.457, 0.198], [5.006, 6.834, 3.774], [5.281, 0.526, 3.701], [7.22, 2.386, 5.03], [9.855, 1.534, 1.958], [1.975, 5.535, 0.499], [9.037, 2.057, 10.467], [10.04, 6.377, 0.6], [0.291, 4.617, 2.654], [10.372, 2.914, 7.469], [5.359, 6.152, 6.595], [8.012, 9.927, 4.314], [6.234, 6.35, 0.223], [7.342, 10.63, 8.234], [1.155, 2.61, 0.492], [4.159, 8.448, 5.503], [4.073, 6.728, 8.806], [6.082, 8.363, 9.032], [9.004, 0.728, 6.318], [7.896, 6.256, 7.756], [3.7, 3.099, 10.346], [9.655, 2.709, 4.326], [7.825, 2.587, 8.01], [4.172, 10.172, 8.161], [7.993, 6.619, 2.271], [5.619, 4.254, 8.699], [3.075, 0.5, 4.947], [3.938, 5.13, 2.201], [7.478, 1.057, 2.407], [2.342, 9.066, 9.634], [9.418, 8.831, 6.707], [6.199, 0.033, 6.033], [2.129, 10.71, 2.546], [10.481, 6.592, 6.655], [8.347, 4.133, 1.946], [6.541, 2.577, 0.36], [0.003, 7.996, 9.13], [4.934, 1.978, 6.868], [0.243, 0.994, 9.192], [0.991, 4.283, 5.467], [2.549, 4.282, 7.613], [1.679, 9.006, 4.641], [1.057, 10.102, 7.039], [9.832, 7.834, 4.148], [2.058, 7.505, 6.955], [6.437, 8.792, 2.426], [4.152, 2.355, 1.758], [0.611, 10.428, 0.463], [0.928, 1.792, 5.443]], "Sc": [[3.933, 3.024, 8.355], [9.267, 1.123, 8.437], [2.045, 0.06, 8.781], [8.722, 3.127, 6.193], [9.056, 0.832, 3.786], [2.683, 9.635, 0.828], [3.284, 6.012, 7.048], [5.039, 7.198, 1.667], [10.249, 8.718, 0.008], [6.126, 6.236, 8.816], [2.739, 3.699, 1.108]], "Ta": [[8.648, 6.929, 6.259], [3.421, 1.055, 3.079], [3.044, 7.566, 4.192], [0.263, 8.822, 3.253], [0.714, 6.168, 1.605], [0.375, 8.193, 7.377], [0.561, 3.281, 4.02], [7.407, 9.482, 9.872], [10.819, 1.296, 0.244]], "Ti": [[5.719, 7.485, 5.488], [5.603, 1.752, 5.15], [4.477, 4.785, 3.845], [7.919, 10.113, 6.209], [6.16, 10.603, 2.205], [5.516, 0.4, 7.745], [8.053, 6.061, 0.415], [6.928, 3.245, 9.451], [8.149, 2.437, 1.256], [4.05, 8.48, 9.285], [4.553, 1.545, 0.079], [7.953, 5.175, 3.56], [1.207, 3.006, 6.959], [1.409, 10.851, 5.362], [8.172, 8.336, 3.167]]}}, "run_times": ["melt and quench on the learned potential PET-MAD-S 1.6 (with VASP's single points, to correct its pressure), 6 runs (98 to 104 atoms): 3,354 to 4,027 s each on 4 vCPUs (Intel Xeon).", "r²SCAN+rVV10 relaxation in VASP, 6 runs (98 to 104 atoms): 282 to 7,412 s each on 16 vCPUs (AMD EPYC, Intel Xeon).", "r²SCAN response to a field in VASP, 4 runs (98 to 104 atoms): 1,078 to 4,043 s each on 16 vCPUs (AMD EPYC, Intel Xeon).", "r²SCAN+rVV10 force constants in VASP, 4 runs (98 to 104 atoms): 746 to 2,977 s each on 16 vCPUs (AMD EPYC, Intel Xeon).", "r²SCAN+rVV10 elastic constants in VASP, 5 runs (98 to 104 atoms): 978 to 2,597 s each on 16 vCPUs (AMD EPYC, Intel Xeon).", "HSE06 levels in VASP, 4 runs (98 to 104 atoms): 201 to 314 s each on 16 vCPUs (AMD EPYC, Intel Xeon).", "r²SCAN optical spectrum in VASP, 4 runs (98 to 104 atoms): 953 to 1,501 s each on 16 vCPUs (AMD EPYC).", "r²SCAN+rVV10 elastic constants in VASP, with no result: 1,032 s on 16 vCPUs (Intel Xeon)."]}